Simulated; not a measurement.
{"formula": "Sr3CuIrO6", "space_group": "C2/c", "property": "orbital make-up of the electronic states", "method": {"name": "r²SCAN, with Löwdin's projections of the states", "program": "our DFT code", "known_error": "In our tests on 61 crystals, our DFT code and VASP agreed within 0.05 eV on a centre and 1 point on a share nine times in ten, but another choice of orbitals often changes a share by 10 to 60% of itself, and typically moves a centre by 0.1 eV, or by 0.3 for an early metal's d and 0.7 for a metal's p."}, "notes": ["Our DFT code projects the states on free atoms' orbitals, made orthogonal by Löwdin's method, and our own script averages over energy, so counts and shares are approximate.", "A shell's centre is the mean energy of the middle 80% of its filled states, over all its element's atoms, and its marks are the means around their 10% and 90% points. Its count includes its share of the bonds, so a formally empty shell has one too.", "What a shell has below the lowest energy that is counted, as in the 2s bands of N, O and F, is left out, so its count can be short.", "Energies are from the valence-band top, and states are counted down to −12 eV. A shell may have gaps between its marks, so its centre is a mean and needn't be a level. Weight in a distant band can pull a mark far out, and the centre too.", "The shares of the highest filled and the lowest empty state are means over any states that are degenerate with them. Those within 0.3 eV can differ, since a flatter band nearby can outweigh that state.", "The rest of the states lies in shells that aren't named, such as most elements' outer s, or in no orbital, as between the atoms. Most metals' empty p shells aren't projected on, so their neighbours' counts and shares take in part of that weight.", "The empty d shell of Sr is projected on for the shares, and not for the counts.", "The d shell of Sr is wide enough to take in part of the neighbours' states, so its weight in the filled states can be too high.", "These states are calculated without spin–orbit coupling, which would split Ir 5d, and could mix or swap the make-up of the band edges.", "The remaining notes are on the crystal's structure and ground state.", "The ground state's two gaps alone don't show whether spin–orbit coupling has inverted the bands.", "The magnetic orders were compared without spin–orbit coupling, which is strong on Ir, and can change which is lowest.", "r²SCAN can choose the wrong magnetic order, or give one to a crystal that really has none."], "caution": "The crystal's structure or ground state is in some doubt; see the notes after the results.", "values": {"filled_shells": {"Cu 3d": {"electrons_per_atom": 9.3, "centre_eV": -3.11, "lower_mark_eV": -5.3, "upper_mark_eV": -1.7}, "Ir 5d": {"electrons_per_atom": 6.7, "centre_eV": -3.65, "lower_mark_eV": -6.3, "upper_mark_eV": -0.3}, "O 2p": {"electrons_per_atom": 5.1, "centre_eV": -3.69, "lower_mark_eV": -6.1, "upper_mark_eV": -1.5}}, "shares_within_0.3_eV_of_the_valence_band_top_percent": {"Ir 5d": 49, "O 2p": 40, "Cu 3d": 5, "Sr 4d": 4, "the rest": 2}, "shares_within_0.3_eV_of_the_conduction_band_bottom_percent": {"Ir 5d": 57, "O 2p": 33, "Sr 4d": 5, "Cu 3d": 2, "the rest": 3}, "shares_of_the_highest_filled_state_percent": {"Ir 5d": 50, "O 2p": 44, "Sr 4d": 2, "Cu 3d": 2, "the rest": 2}, "shares_of_the_lowest_empty_state_percent": {"Ir 5d": 59, "O 2p": 29, "Sr 4d": 6, "Cu 3d": 2, "the rest": 4}}, "structure": {"cell": {"a": 9.299, "b": 9.75, "c": 6.697, "beta": 91.29}, "sites": [["Sr", "4e", 0, 0.1033, 0.25], ["Sr", "8f", 0.1858, 0.4239, 0.3762], ["Cu", "4e", 0, 0.6875, 0.25], ["Ir", "4c", 0.25, 0.25, 0], ["O", "8f", 0.057, 0.3412, 0.0353], ["O", "8f", 0.1463, 0.0757, 0.9298], ["O", "8f", 0.2109, 0.3178, 0.7159]], "relaxed_in": "r²SCAN", "starting_structure": "a measured one from the Crystallography Open Database"}, "ground_state": {"method": "r²SCAN", "program": "our DFT code", "energy_above_hull_meV_per_atom": 0, "magnetic_order": "antiferromagnetic"}, "notes_on_the_results": {"notes": ["The remaining notes are on the crystal's structure and ground state.", "Without a U, the gap in r²SCAN of a compound with moments on an open d shell can be several times too narrow."]}, "run_times": {"this_property": ["Our DFT code, r²SCAN single point with density of states, 2 runs (22 atoms, 5×5×5 k-mesh, 9×9×9 k-mesh for the density of states, spin-polarised): 7.0 to 9.1 min each on 16 vCPUs (AMD EPYC).", "Of these, the runs added for the analysis of the shells (methods run: r²SCAN) used 2.4 vCPU-hours.", "Of these, the runs added for the analysis of the band edges (methods run: r²SCAN) used 1.9 vCPU-hours.", "A calculation may also rest on runs that weren't added for it."]}}